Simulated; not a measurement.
{"formula": "Rb2InP", "space_group": "Amm2", "property": "relaxed structure and formation energy", "method": {"name": "r²SCAN+rVV10", "program": "dft"}, "notes": ["A learned potential took the relaxation's first steps, and DFT finished it. No distortion of lower symmetry was looked for, except any that an order of spins or orbitals brings, so the crystal may be unstable against one.", "The hull is built from a list of measured and predicted phases of these elements, in the same method. Most of those were relaxed by a learned potential and then loosely by DFT, which in a few left the potential's cell as it was.", "A label such as Rb1 counts that element's sites, in the structure's order.", "The formation energy is relative to bcc Rb, fcc In and black P (measured enthalpies usually start from red P or else from white P, which lies higher).", "Our list of phases has no other structure of this formula, so none was compared."], "caution": "Some of these results are doubtful; see the notes after them.", "structure": {"cell": {"a": 4.156, "b": 5.397, "c": 13.203}, "sites": [["Rb", "2a", 0, 0, 0], ["Rb", "2b", 0.5, 0, 0.3065], ["In", "2a", 0, 0, 0.6934], ["P", "2b", 0.5, 0, 0.5745]], "relaxed_in": "r²SCAN+rVV10", "before_relaxation": {"source": "a calculated one from the Alexandria database", "space_group": "Amm2", "cell": {"a": 4.214, "b": 5.513, "c": 13.396}, "sites": [["Rb", "2a", 0, 0, 0], ["Rb", "2b", 0.5, 0, 0.3065], ["In", "2a", 0, 0, 0.6909], ["P", "2b", 0.5, 0, 0.5725]]}}, "values": {"formation_energy_eV_per_atom": -0.376, "energy_above_hull_meV_per_atom": 64, "cohesive_energy_eV_per_atom": 2.34, "band_gap_eV": 0.36, "gap_is_direct": false, "least_direct_gap_eV": 0.47, "density_g_per_cm3": 3.55, "volume_Å3_per_atom": 37.02, "magnetic_order": "none", "dimensions_of_bonding": 3, "is_polar": true, "nearest_neighbours_Å": {"In–P": 2.6, "Rb–P": 3.54}, "neighbours": {"Rb1": "4 P at 3.55 Å [RbP₄, all to one side, with angles of 72, 99 and 148°]", "Rb2": "1 P at 3.54 Å [2 more P at 4.08 Å]", "In": "2 P at 2.60 Å (106° apart)", "P": "2 In at 2.60 Å (106° apart) and 5 Rb (1 at 3.54 and 4 at 3.55 Å)"}, "shortest_distances_of_other_pairs_Å": {"Rb–In": 3.72}, "lowest_mixture_of_other_formulas": [{"formula": "Rb3InP2", "space_group": "Ibam", "share_of_atoms": 0.545, "formation_energy_eV_per_atom": -0.506, "structure_is_by_analogy": true}, {"formula": "Rb2In3", "space_group": "I4/mmm", "share_of_atoms": 0.227, "formation_energy_eV_per_atom": -0.262, "structure_is_from": "the Materials Project"}, {"formula": "Rb6InP3", "space_group": "P1", "share_of_atoms": 0.227, "formation_energy_eV_per_atom": -0.456, "structure_is_by_analogy": true}], "energy_above_that_mixture_meV_per_atom": 64}, "notes_on_the_results": {"notes": ["With a gap as narrow as this crystal's, r²SCAN+rVV10 can put the wrong valley lowest, as it does in Ge.", "The strongest bonds, judged by their lengths, form a three-dimensional network only if contacts that aren't among the listed neighbours are counted too, of which the shortest is Rb–In at 3.72 Å.", "No moments survive from a start with parallel spins.", "The band gap is indirect, from a point near k = (0, 0.39, 1) to the zone-boundary point k = (0.5, 0.5, 0.5). The least direct gap lies at a point near k = (0.02, 0.57, 0). Here k is in the reciprocal axes of the conventional cell.", "In r²SCAN+rVV10, a gap as narrow as this crystal's is often half the real one, or less."], "on_the_method": {"known_error": "On compounds with a large volume per atom in our tests, it missed measured formation enthalpies by 0.06 eV per atom and volumes by 1.7% on average. Its competing phases and elements may have used any of our builds. Put on one zero, their energies agreed within 0.13 meV per atom in nine of ten, but about one magnetic run in fifty ended in another state."}}, "run_times": {"relaxation_and_ground_state": ["The learned potential PET-MAD, first guess at the structure, which DFT may not use (4 atoms): 11 s on 4 vCPUs (AMD EPYC).", "r²SCAN+rVV10 single point (4 atoms, 80 k-points, spin-polarised): 14 s on 4 vCPUs (Intel Xeon).", "r²SCAN+rVV10 relaxation, 2 runs (4 atoms): 11 s (240 k-points, 2 steps) and 20 s (144 k-points, 7 steps) on 4 vCPUs (Intel Xeon).", "r²SCAN+rVV10 single point with band energies, 2 runs (4 atoms, 168 k-points): 10 s (bands at 20 k-points) and 17 s (bands at 157 k-points) on 4 vCPUs (Intel Xeon).", "Together these used 5.5 vCPU-minutes."]}}